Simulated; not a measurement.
{"material": "amorphous Si₀.₈Sc₀.₂O₁.₆₃N₀.₁₈ on monolayer WSe₂", "family": "amorphous insulators on monolayer channels", "design": {"channel": "WSe2", "host": "Si", "guest": "Sc", "share": 0.2, "nitrogen": 0.1}, "what": "one periodic stack of amorphous Si₀.₈Sc₀.₂O₁.₆₃N₀.₁₈ and monolayer WSe₂, with two interfaces", "formula": "Sc10W12H8N10O84Se24Si40", "method": "A stack is periodic, with one perfect trigonal prismatic sheet of 12 formula units between the two faces of a film of the insulator. The film was melted and quenched alone by the learned potential PET-MAD, with every mass set to 25 u, and four hydrogens on each face, which extra anions balance (two H₂O in an oxide). Restraints kept it within 21 Å, the anions apart, and each hydrogen on an anion near its face. That potential, with D3's dispersion, laid the sheet on the film and set the stack's height. Then r²SCAN+rVV10 relaxed its atoms for up to about eight steps at Γ, and r²SCAN at one other k-point lined up the sheet and the film's middle by the potentials at their atoms. The insulator's edges are medians over 6 cells of the glass alone, which PET-MAD quenched and r²SCAN relaxed. They are from PBE0 with 1/ε∞ of exact exchange, in one snapshot of PET-MAD's zero-point and 300 K vibrations. The sheet is cut from the 2H crystal, as r²SCAN+rVV10 relaxes that. Its edges are the free sheet's in HSE06, each moved as spin–orbit coupling moves r²SCAN's. The code is our DFT code, but for the crystal, the spin–orbit shifts and the glass's ε∞, which are VASP's.", "check_against_measurements": {"summary": "This method failed its check, against 20 barriers for holes by photoemission on MoS₂ and WS₂ of one or more layers. A change of insulator was 1.31 eV off (root mean square), where 0.5 was allowed and predicting no change gives 1.28. The values were 1.0 eV off, and the worst, one each of TiO₂ and ZnO, 2.5 eV. Three changes of channel on silica were 0.95 eV off, against 0.57. Six conduction edges by internal photoemission were from 0.4 eV too low to 1.4 eV too high. These figures are from before hydrogen was tethered to the anions in the melt. The channel's gap, which the barrier for electrons subtracts, is unchecked, as are the density, the permittivity and the bonds.", "properties": {}}, "caveats": ["The barriers rest on the dipoles of the film's faces, which the potential and the assumed amount of hydrogen set, and the standard errors leave that out. The potential feels no long-range field, and nothing keeps a film unpolarised. So a stack's barriers are for the film's middle, between faces whose own can differ by 2 eV. An insulator that is grown on a sheet may meet it quite differently, and its screening of the sheet's gap isn't included.", "A stack has a gap if r²SCAN gives it over 0.3 eV at its one k-point. The others are averaged in, and the mean is unsound if they are the majority.", "By our own rule, a cell is partly crystallised if its cations' strongest Bragg peak is over half a perfect crystal's. Glassy ones have 0.15 to 0.4 of it, and some lie between.", "The hybrid's gaps of these glasses can miss those of real films by about 2 eV either way. Silica's is 9.9 eV against a measured 8.9 (Afanas'ev and Stesmans, 2000).", "The quick quench leaves defects in some films, such as molecules of water, or silicon with under four anions."], "against_photoemission": "This very pair wasn't compared. In the check's SiO₂ on multilayer WSe₂, the insulator's conduction edge over the channel's valence edge is 0.41 eV below one group's measured value. Nitrogen moves the valence edge, and this design may miss by another amount.", "this_stack": {"electron_barrier_ev": 2.24, "hole_barrier_ev": 3.414, "r2scan_gap_at_one_k_point_ev": 2.291}, "mean_of_all_stacks": {"electron_barrier_ev": 1.997, "hole_barrier_ev": 3.656, "percent_with_a_gap": 100.0}, "partly_crystallised": false, "strongest_bragg_peak_of_the_cations": 0.172, "closest_pair_across_without_hydrogen": {"atoms": "Se–O", "angstrom": 2.97}, "hydrogens_on_no_anion": 0, "quench_ps": 13.8, "structure_from_learned_potential": {"lattice_angstrom": [[11.424, 0.0, 0.0], [-5.712, 9.894, 0.0], [0.0, 0.0, 27.93]], "sites_fractional": [["W", 0.1421, 0.6409, 0.0583], ["Se", 0.8095, 0.3079, 0.9984], ["Se", 0.8091, 0.3089, 0.1181], ["W", 0.3092, 0.9751, 0.059], ["Se", 0.9756, 0.6422, 0.999], ["Se", 0.9732, 0.6389, 0.117], ["W", 0.1424, 0.1425, 0.0592], ["Se", 0.8096, 0.8091, 0.9993], ["Se", 0.8085, 0.8088, 0.1185], ["W", 0.3093, 0.4761, 0.0589], ["Se", 0.9765, 0.1418, 0.9991], ["Se", 0.9758, 0.1424, 0.1186], ["W", 0.4769, 0.809, 0.0584], ["Se", 0.1429, 0.4749, 0.9988], ["Se", 0.1421, 0.4753, 0.1182], ["W", 0.4764, 0.3093, 0.059], ["Se", 0.1407, 0.9736, 0.0008], ["Se", 0.1423, 0.9751, 0.1184], ["W", 0.6423, 0.642, 0.0587], ["Se", 0.3093, 0.3095, 0.0], ["Se", 0.3098, 0.3093, 0.1185], ["W", 0.809, 0.9758, 0.0588], ["Se", 0.4758, 0.6418, 0.9989], ["Se", 0.4763, 0.6427, 0.1183], ["W", 0.6434, 0.142, 0.0586], ["Se", 0.3092, 0.8088, 0.999], ["Se", 0.3098, 0.8082, 0.1175], ["W", 0.8077, 0.4736, 0.0579], ["Se", 0.4758, 0.1417, 0.9996], ["Se", 0.4763, 0.1421, 0.1182], ["W", 0.9744, 0.8076, 0.0592], ["Se", 0.6414, 0.475, 0.9987], ["Se", 0.6429, 0.4755, 0.1182], ["W", 0.9757, 0.3084, 0.0586], ["Se", 0.6434, 0.9757, 0.9988], ["Se", 0.6424, 0.9754, 0.1183], ["O", 0.4998, 0.5963, 0.6589], ["Sc", 0.4121, 0.6556, 0.6066], ["O", 0.4486, 0.262, 0.229], ["O", 0.7302, 0.0426, 0.5572], ["O", 0.7712, 0.9314, 0.3518], ["N", 0.9813, 0.481, 0.3307], ["N", 0.5446, 0.4342, 0.7108], ["O", 0.1463, 0.2989, 0.8812], ["O", 0.0133, 0.3409, 0.4129], ["O", 0.2741, 0.13, 0.9133], ["O", 0.0904, 0.8559, 0.789], ["O", 0.875, 0.7716, 0.3463], ["O", 0.248, 0.6118, 0.3555], ["O", 0.7458, 0.4508, 0.4805], ["Si", 0.5042, 0.5579, 0.7158], ["Si", 0.2523, 0.6982, 0.7993], ["O", 0.0775, 0.2169, 0.6846], ["N", 0.4744, 0.2352, 0.7825], ["Si", 0.5831, 0.3603, 0.3554], ["O", 0.3499, 0.5073, 0.7337], ["Si", 0.4675, 0.1632, 0.6295], ["O", 0.5797, 0.0703, 0.817], ["Si", 0.2152, 0.0261, 0.869], ["Sc", 0.8504, 0.4493, 0.7052], ["Si", 0.0034, 0.3679, 0.4687], ["O", 0.9879, 0.7324, 0.5977], ["Si", 0.819, 0.8827, 0.6355], ["O", 0.4844, 0.3041, 0.6082], ["O", 0.1381, 0.3968, 0.4975], ["O", 0.6651, 0.7211, 0.8797], ["N", 0.5812, 0.7533, 0.562], ["O", 0.8516, 0.1279, 0.7317], ["N", 0.1489, 0.0913, 0.829], ["O", 0.9412, 0.9364, 0.4189], ["Si", 0.5539, 0.9311, 0.7904], ["Sc", 0.6027, 0.495, 0.6366], ["Si", 0.8906, 0.6669, 0.6422], ["Si", 0.3262, 0.8861, 0.602], ["Si", 0.1416, 0.0604, 0.2937], ["O", 0.2487, 0.4908, 0.5833], ["O", 0.0326, 0.0359, 0.334], ["O", 0.8947, 0.9106, 0.7827], ["O", 0.1515, 0.0701, 0.6361], ["Si", 0.6556, 0.1572, 0.3802], ["O", 0.5115, 0.7399, 0.3449], ["O", 0.0723, 0.4067, 0.7326], ["Si", 0.0752, 0.0744, 0.6822], ["Si", 0.1453, 0.5823, 0.3104], ["Si", 0.6199, 0.9065, 0.5888], ["O", 0.5881, 0.9947, 0.3764], ["O", 0.7799, 0.7203, 0.6429], ["Si", 0.6111, 0.3194, 0.4575], ["Si", 0.7969, 0.6385, 0.3791], ["O", 0.4799, 0.3573, 0.3157], ["Si", 0.1922, 0.3666, 0.2942], ["O", 0.3369, 0.0117, 0.8442], ["O", 0.6477, 0.4965, 0.8222], ["O", 0.5027, 0.2523, 0.4993], ["O", 0.0776, 0.9118, 0.2669], ["O", 0.5331, 0.2545, 0.8665], ["O", 0.7617, 0.3738, 0.2653], ["Si", 0.9636, 0.335, 0.3583], ["O", 0.246, 0.8397, 0.6527], ["O", 0.1718, 0.3001, 0.7851], ["O", 0.8843, 0.3047, 0.6728], ["Si", 0.8795, 0.1379, 0.5345], ["O", 0.9234, 0.6372, 0.2711], ["Si", 0.5236, 0.2811, 0.7238], ["Si", 0.6199, 0.9, 0.34], ["Si", 0.4826, 0.1306, 0.8256], ["O", 0.2182, 0.799, 0.5584], ["Sc", 0.7436, 0.9199, 0.7305], ["O", 0.5958, 0.5323, 0.5661], ["O", 0.788, 0.504, 0.6423], ["O", 0.232, 0.5485, 0.8053], ["O", 0.8541, 0.492, 0.7736], ["Sc", 0.7154, 0.7465, 0.8152], ["O", 0.0975, 0.8736, 0.8826], ["O", 0.1192, 0.7733, 0.2051], ["O", 0.8753, 0.2446, 0.4966], ["O", 0.1311, 0.0356, 0.7308], ["O", 0.8915, 0.6708, 0.8397], ["Si", 0.9041, 0.9211, 0.3638], ["O", 0.9758, 0.6924, 0.5068], ["O", 0.6035, 0.1551, 0.6294], ["O", 0.9164, 0.9477, 0.6843], ["O", 0.2975, 0.0952, 0.3038], ["O", 0.1679, 0.4882, 0.2694], ["Sc", 0.0915, 0.0783, 0.57], ["O", 0.5788, 0.9619, 0.7332], ["O", 0.3391, 0.4702, 0.3184], ["Si", 0.0748, 0.7884, 0.549], ["O", 0.5165, 0.5357, 0.4867], ["O", 0.2446, 0.2743, 0.5471], ["O", 0.3758, 0.3594, 0.8425], ["Si", 0.2104, 0.2624, 0.8358], ["O", 0.0113, 0.2369, 0.5718], ["Si", 0.9731, 0.2612, 0.706], ["O", 0.4221, 0.1597, 0.6865], ["N", 0.7427, 0.4961, 0.3443], ["O", 0.9007, 0.643, 0.42], ["O", 0.0596, 0.2934, 0.3287], ["Si", 0.5074, 0.3513, 0.8273], ["N", 0.2116, 0.2347, 0.2718], ["Si", 0.0724, 0.7678, 0.2606], ["Si", 0.2103, 0.4454, 0.7624], ["O", 0.6702, 0.8957, 0.8032], ["Sc", 0.9297, 0.8895, 0.485], ["Si", 0.1634, 0.3598, 0.5513], ["O", 0.806, 0.2201, 0.3574], ["O", 0.8102, 0.4196, 0.8667], ["Si", 0.6215, 0.6561, 0.5292], ["Si", 0.0552, 0.7663, 0.8387], ["O", 0.9064, 0.9383, 0.5888], ["O", 0.7601, 0.7352, 0.5014], ["Si", 0.8541, 0.4977, 0.3028], ["O", 0.212, 0.7204, 0.747], ["O", 0.9703, 0.6826, 0.692], ["Si", 0.8023, 0.5099, 0.8238], ["Sc", 0.6873, 0.1241, 0.6834], ["O", 0.1466, 0.6972, 0.8395], ["Si", 0.0569, 0.9814, 0.7832], ["O", 0.6192, 0.6909, 0.7459], ["O", 0.0965, 0.9332, 0.5306], ["Si", 0.3811, 0.5937, 0.3561], ["O", 0.6679, 0.2813, 0.717], ["Sc", 0.158, 0.8274, 0.7107], ["O", 0.408, 0.8124, 0.809], ["Si", 0.8991, 0.5684, 0.4695], ["O", 0.6714, 0.6435, 0.4049], ["O", 0.3601, 0.0433, 0.5952], ["N", 0.7004, 0.926, 0.6458], ["Si", 0.5321, 0.5233, 0.4284], ["O", 0.9939, 0.5031, 0.4692], ["N", 0.456, 0.8589, 0.6018], ["N", 0.5436, 0.3801, 0.4138], ["Sc", 0.4482, 0.349, 0.5406], ["O", 0.9496, 0.0617, 0.5088], ["O", 0.1701, 0.7278, 0.2914], ["Si", 0.3708, 0.2472, 0.2793], ["O", 0.5779, 0.2162, 0.3485], ["O", 0.6561, 0.2169, 0.4333], ["O", 0.608, 0.9382, 0.2849], ["O", 0.4092, 0.537, 0.4055], ["H", 0.5449, 0.2997, 0.233], ["H", 0.8082, 0.3718, 0.2369], ["H", 0.6549, 0.0329, 0.2773], ["H", 0.1558, 0.7153, 0.1986], ["H", 0.0538, 0.2771, 0.878], ["H", 0.7246, 0.3491, 0.879], ["H", 0.6527, 0.668, 0.9078], ["H", 0.3709, 0.1736, 0.9178]]}, "structure_after_r2scan": {"lattice_angstrom": [[11.424, 0.0, 0.0], [-5.712, 9.894, 0.0], [0.0, 0.0, 27.93]], "sites_fractional": [["W", 0.1125, 0.6171, 0.058], ["Se", 0.7799, 0.2836, 0.9983], ["Se", 0.7798, 0.2847, 0.118], ["W", 0.2792, 0.951, 0.0585], ["Se", 0.9462, 0.6179, 0.9981], ["Se", 0.9441, 0.6152, 0.1174], ["W", 0.1137, 0.1183, 0.0588], ["Se", 0.7804, 0.7845, 0.9986], ["Se", 0.7798, 0.7843, 0.1183], ["W", 0.2799, 0.4519, 0.0589], ["Se", 0.9474, 0.118, 0.9986], ["Se", 0.9465, 0.118, 0.1183], ["W", 0.4478, 0.7847, 0.0579], ["Se", 0.1136, 0.4511, 0.9985], ["Se", 0.1126, 0.4515, 0.1184], ["W", 0.4464, 0.2849, 0.0588], ["Se", 0.1119, 0.9506, 0.9993], ["Se", 0.113, 0.9515, 0.1185], ["W", 0.6135, 0.6177, 0.0583], ["Se", 0.2798, 0.2866, 0.9996], ["Se", 0.2801, 0.285, 0.1189], ["W", 0.7801, 0.951, 0.0584], ["Se", 0.4465, 0.6173, 0.9985], ["Se", 0.4475, 0.6187, 0.1183], ["W", 0.6139, 0.1172, 0.0585], ["Se", 0.2798, 0.7847, 0.9984], ["Se", 0.2815, 0.7842, 0.1171], ["W", 0.7789, 0.4503, 0.0577], ["Se", 0.4475, 0.1178, 0.9995], ["Se", 0.4467, 0.1174, 0.1183], ["W", 0.9462, 0.784, 0.0587], ["Se", 0.612, 0.4506, 0.9982], ["Se", 0.6138, 0.4513, 0.1182], ["W", 0.9468, 0.2848, 0.0583], ["Se", 0.6142, 0.9512, 0.9982], ["Se", 0.6135, 0.9507, 0.1182], ["O", 0.5094, 0.6029, 0.6598], ["Sc", 0.4241, 0.6628, 0.6061], ["O", 0.4622, 0.2619, 0.2315], ["O", 0.7398, 0.052, 0.5552], ["O", 0.7764, 0.9392, 0.3379], ["N", 0.9951, 0.4867, 0.3312], ["N", 0.554, 0.4397, 0.711], ["O", 0.1636, 0.3094, 0.8822], ["O", 0.0432, 0.3437, 0.4108], ["O", 0.2779, 0.1321, 0.9138], ["O", 0.0997, 0.864, 0.7875], ["O", 0.882, 0.7805, 0.3486], ["O", 0.2595, 0.6203, 0.3548], ["O", 0.7485, 0.4532, 0.4805], ["Si", 0.5132, 0.5635, 0.7166], ["Si", 0.2612, 0.705, 0.799], ["O", 0.0871, 0.2259, 0.6828], ["N", 0.4846, 0.2385, 0.7824], ["Si", 0.5958, 0.3685, 0.3573], ["O", 0.3591, 0.5123, 0.7346], ["Si", 0.4742, 0.1682, 0.6293], ["O", 0.5894, 0.0751, 0.8187], ["Si", 0.223, 0.031, 0.8689], ["Sc", 0.8581, 0.4552, 0.7043], ["Si", 0.0148, 0.3731, 0.4647], ["O", 0.9993, 0.7504, 0.6002], ["Si", 0.8257, 0.8928, 0.6355], ["O", 0.4922, 0.3102, 0.6086], ["O", 0.1454, 0.415, 0.4984], ["O", 0.646, 0.7036, 0.8756], ["N", 0.5927, 0.7641, 0.561], ["O", 0.8637, 0.1378, 0.7317], ["N", 0.1589, 0.0982, 0.8286], ["O", 0.9162, 0.9508, 0.4163], ["Si", 0.564, 0.9372, 0.7915], ["Sc", 0.6116, 0.5011, 0.6376], ["Si", 0.899, 0.6793, 0.6436], ["Si", 0.3337, 0.8915, 0.6018], ["Si", 0.1558, 0.0675, 0.2953], ["O", 0.2622, 0.4939, 0.5834], ["O", 0.0434, 0.0413, 0.3346], ["O", 0.9048, 0.9191, 0.7821], ["O", 0.1593, 0.0774, 0.6342], ["Si", 0.6661, 0.1638, 0.3823], ["O", 0.5229, 0.744, 0.3462], ["O", 0.0832, 0.4154, 0.7317], ["Si", 0.0845, 0.083, 0.6806], ["Si", 0.1576, 0.5881, 0.3092], ["Si", 0.6293, 0.9169, 0.5875], ["O", 0.6011, 0.0017, 0.3764], ["O", 0.7864, 0.7302, 0.6437], ["Si", 0.6128, 0.3213, 0.4587], ["Si", 0.8065, 0.6503, 0.3828], ["O", 0.4972, 0.3686, 0.3163], ["Si", 0.2032, 0.371, 0.2941], ["O", 0.3454, 0.0164, 0.8446], ["O", 0.6574, 0.4994, 0.8201], ["O", 0.5055, 0.2582, 0.5011], ["O", 0.0947, 0.9202, 0.2682], ["O", 0.5416, 0.2606, 0.8667], ["O", 0.768, 0.3825, 0.27], ["Si", 0.9786, 0.3405, 0.3585], ["O", 0.2559, 0.8452, 0.6529], ["O", 0.177, 0.3056, 0.7854], ["O", 0.8932, 0.3112, 0.6718], ["Si", 0.8891, 0.1456, 0.5325], ["O", 0.9324, 0.6472, 0.2764], ["Si", 0.5326, 0.2857, 0.7239], ["Si", 0.6211, 0.9054, 0.3369], ["Si", 0.4918, 0.1358, 0.8265], ["O", 0.2243, 0.8041, 0.5591], ["Sc", 0.7583, 0.9311, 0.7328], ["O", 0.5966, 0.5391, 0.5681], ["O", 0.7989, 0.5155, 0.642], ["O", 0.2411, 0.5555, 0.8054], ["O", 0.8667, 0.4997, 0.7724], ["Sc", 0.7223, 0.7476, 0.8151], ["O", 0.1028, 0.8787, 0.8811], ["O", 0.1072, 0.7689, 0.2039], ["O", 0.8869, 0.2479, 0.4921], ["O", 0.1404, 0.0461, 0.7298], ["O", 0.8981, 0.6778, 0.8375], ["Si", 0.903, 0.9306, 0.36], ["O", 0.9822, 0.6598, 0.5154], ["O", 0.61, 0.1595, 0.6289], ["O", 0.9251, 0.9577, 0.6839], ["O", 0.3115, 0.1036, 0.3076], ["O", 0.1824, 0.4942, 0.2691], ["Sc", 0.0972, 0.0751, 0.5669], ["O", 0.5909, 0.9698, 0.7342], ["O", 0.3474, 0.4731, 0.3205], ["Si", 0.0772, 0.7847, 0.5494], ["O", 0.5256, 0.5432, 0.4878], ["O", 0.2462, 0.2762, 0.5442], ["O", 0.3859, 0.3666, 0.8406], ["Si", 0.2202, 0.2692, 0.8358], ["O", 0.0172, 0.2459, 0.5702], ["Si", 0.9839, 0.2703, 0.7052], ["O", 0.4302, 0.1644, 0.6864], ["N", 0.7586, 0.5049, 0.3502], ["O", 0.9093, 0.6696, 0.4275], ["O", 0.0641, 0.2936, 0.3252], ["Si", 0.5166, 0.3557, 0.8269], ["N", 0.2267, 0.2407, 0.273], ["Si", 0.0796, 0.772, 0.2607], ["Si", 0.2188, 0.4517, 0.7629], ["O", 0.681, 0.9021, 0.8039], ["Sc", 0.9288, 0.8942, 0.4796], ["Si", 0.1698, 0.3662, 0.5505], ["O", 0.8199, 0.2317, 0.363], ["O", 0.8232, 0.426, 0.8647], ["Si", 0.6314, 0.6629, 0.5302], ["Si", 0.0623, 0.773, 0.8372], ["O", 0.9142, 0.9477, 0.589], ["O", 0.7751, 0.7353, 0.5051], ["Si", 0.8662, 0.5061, 0.3066], ["O", 0.2231, 0.7284, 0.7464], ["O", 0.9777, 0.6944, 0.6933], ["Si", 0.8119, 0.5154, 0.8224], ["Sc", 0.6966, 0.128, 0.6821], ["O", 0.1532, 0.7035, 0.8382], ["Si", 0.0672, 0.9907, 0.7824], ["O", 0.6286, 0.696, 0.7466], ["O", 0.0891, 0.9208, 0.5255], ["Si", 0.3901, 0.5991, 0.357], ["O", 0.6769, 0.2868, 0.7159], ["Sc", 0.168, 0.8357, 0.7109], ["O", 0.4174, 0.8181, 0.8092], ["Si", 0.9029, 0.568, 0.4702], ["O", 0.676, 0.6495, 0.4066], ["O", 0.3663, 0.0486, 0.5949], ["N", 0.7095, 0.9395, 0.6445], ["Si", 0.5374, 0.5276, 0.4294], ["O", 0.9862, 0.4955, 0.4555], ["N", 0.4643, 0.8654, 0.6001], ["N", 0.547, 0.3835, 0.415], ["Sc", 0.4513, 0.356, 0.5417], ["O", 0.959, 0.0656, 0.5087], ["O", 0.1819, 0.7317, 0.2885], ["Si", 0.3858, 0.2539, 0.2814], ["O", 0.5909, 0.2245, 0.3498], ["O", 0.6544, 0.2154, 0.4356], ["O", 0.5868, 0.9397, 0.2841], ["O", 0.4146, 0.5427, 0.4072], ["H", 0.5596, 0.3088, 0.2344], ["H", 0.8121, 0.356, 0.2467], ["H", 0.5523, 0.0009, 0.2819], ["H", 0.1457, 0.7137, 0.1952], ["H", 0.0683, 0.2749, 0.8855], ["H", 0.7421, 0.3635, 0.8816], ["H", 0.5972, 0.7133, 0.9018], ["H", 0.3734, 0.1742, 0.9207]]}, "definitions": "The barrier for holes is the channel's valence edge less the insulator's, and that for electrons is the insulator's conduction edge less the channel's. By our own rule, the glass's valence edge passes over one filled level for every 20 anions, which in oxides usually puts it 0.2 to 0.7 eV under the highest, and with nitrogen can put it further. Its conduction edge passes over up to as many empty levels that are spread over fewer than ten atoms.", "run_times": ["r²SCAN and HSE06 on the channel in our DFT code, 2 runs (3 to 12 atoms): 24 to 45 s each on 16 vCPUs (AMD EPYC, Intel Xeon).", "melt, quench and vibrations of the glass with PET-MAD, 6 runs (115 atoms): 2,435 to 3,350 s each on 4 vCPUs (AMD EPYC).", "r²SCAN relaxation of the glass in our DFT code, 6 runs (115 atoms): 192 to 335 s each on 16 vCPUs (AMD EPYC, Intel Xeon).", "levels of the glass in our DFT code, once with HSE06 and twice with dielectric-dependent PBE0, 6 runs (115 atoms): 290 to 438 s each on 16 vCPUs (AMD EPYC, Intel Xeon).", "melt and quench of the film with PET-MAD, 16 runs (152 atoms): 2,594 to 3,321 s each on 4 vCPUs (AMD EPYC).", "relaxation of the sheet on the film with PET-MAD and D3, 16 runs (188 atoms): 354 to 867 s each on 4 vCPUs (AMD EPYC, Intel Xeon).", "r²SCAN+rVV10 relaxation of the stack in our DFT code, 16 runs (188 atoms): 85 to 270 s each on 16 vCPUs (AMD EPYC, Intel Xeon)."]}